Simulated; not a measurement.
{"formula": "MgV4O10", "space_group": "P-1", "property": "dielectric response", "method": {"name": "r²SCAN+U (U = 1 eV on V) finite displacements for the vibrations and the Born charges, by forces and Berry phases, and HSE06 perturbation theory for the electronic permittivity, at 0 K, in its magnetic order", "program": "dft", "known_error": "In our tests of this method on magnetic insulators in which HSE06 gave a value, most of them with a U, the electronic permittivity was typically 5% from the measured one (12 crystals, whose mean errors reached 10%), and the static one typically 7% (15, many measured at room temperature, whose mean errors reached 21%)."}, "notes": ["Perturbation theory here doesn't take r²SCAN with spin, so the electronic permittivity is HSE06's, on the same structure.", "The indices and the reflectance, at normal incidence, hold well below the gap and above the vibrations, and the polarisability is by Clausius and Mossotti's relation. A single permittivity is a mean over directions, and the single index and the reflectance follow from the mean electronic permittivity. The principal indices are listed lowest first, and the birefringence is their spread.", "Tensors have x along a and y in the plane of a and b, and a Born tensor is that of the atom at its site's listed position, with a row for each direction of the field. An element's sites are numbered in the structure's order.", "The listed frequencies are harmonic, at Γ and transverse, with each degenerate set given once. Stability away from Γ wasn't calculated.", "The remaining notes are on the crystal's structure and ground state.", "r²SCAN+U can choose the wrong magnetic order, or give one to a crystal that really has none.", "A U can give moments to a compound with one d electron that really has none, as it does the metal SrVO₃, and VO₂, whose ions really pair."], "caution": "Some of these results are doubtful; see the notes after them.", "structure": {"cell": {"a": 4.946, "b": 5.268, "c": 7.766, "alpha": 101.8, "beta": 108.23, "gamma": 99.89}, "sites": [["Mg", "1a", 0, 0, 0], ["V", "2i", 0.1553, 0.5965, 0.2072], ["V", "2i", 0.3328, 0.7756, 0.6814], ["O", "2i", 0.057, 0.7481, 0.7789], ["O", "2i", 0.1462, 0.354, 0.9536], ["O", "2i", 0.1866, 0.7742, 0.4499], ["O", "2i", 0.388, 0.9419, 0.1872], ["O", "2i", 0.4772, 0.5123, 0.6943]], "relaxed_in": "r²SCAN+U (U = 1 eV on V)", "starting_structure": "a calculated one from the Materials Project"}, "values": {"static_permittivity": 17.2, "electronic_permittivity": 4.54, "ionic_permittivity": 12.6, "refractive_index": 2.13, "principal_refractive_indices": [1.991, 2.095, 2.295], "birefringence": 0.304, "reflectance_below_the_gap": 0.13, "electronic_polarisability_Å3_per_formula_unit": 23.5, "static_permittivity_tensor": [[12.6, 1.1, 4.8], [1.1, 13.8, -5.0], [4.8, -5.0, 25.1]], "electronic_permittivity_tensor": [[4.2, 0.15, 0.28], [0.15, 4.26, -0.23], [0.28, -0.23, 5.16]], "born_charges_e": [{"site": "Mg", "mean": 2.4, "tensor": [[2.1, -0.93, -0.35], [0.21, 2.22, 0.36], [0.04, -0.5, 2.87]]}, {"site": "V1", "mean": 5.36, "tensor": [[4.39, 1.1, 1.09], [-0.43, 4.93, -1.41], [0.94, -0.26, 6.75]]}, {"site": "V2", "mean": 4.6, "tensor": [[4.8, -0.46, -0.16], [0.78, 4.23, 0.28], [0.32, -0.62, 4.78]]}, {"site": "O1", "mean": -2.34, "tensor": [[-3.51, -1.34, 1.17], [-1.25, -1.99, 0.41], [1.18, 0.39, -1.51]]}, {"site": "O2", "mean": -2.23, "tensor": [[-1.39, 0.16, -0.56], [0.41, -1.61, 0.66], [-1.02, 0.59, -3.68]]}, {"site": "O3", "mean": -2.27, "tensor": [[-0.8, 0.07, -0.11], [0.04, -0.84, 0.43], [0.4, 0.25, -5.18]]}, {"site": "O4", "mean": -2.13, "tensor": [[-1.51, -0.99, -0.57], [-1.55, -3.26, -1.07], [-0.87, -0.9, -1.63]]}, {"site": "O5", "mean": -2.19, "tensor": [[-3.03, 1.93, -0.7], [1.9, -2.58, 0.52], [-0.97, 0.79, -0.97]]}], "infrared_active_frequencies_cm-1": [155, 205, 216, 230, 259, 286, 294, 332, 340, 358, 363, 375, 415, 450, 460, 503, 694, 734, 795, 881, 916], "permittivity_that_each_adds": [2.9, 0.92, 1.13, 0.71, 0.18, 0.51, 0.2, 0.22, 1.03, 0.13, 0.66, 1.02, 0.4, 0.23, 0.15, 0.12, 0.97, 0.55, 0.44, 0.09, 0.07], "other_optical_frequencies_cm-1": [104, 133, 170, 185, 229, 263, 289, 301, 327, 353, 379, 397, 410, 426, 460, 496, 717, 757, 768, 822, 906], "highest_polar_longitudinal_frequency_cm-1": 1006}, "ground_state": {"method": "r²SCAN+U", "program": "dft", "energy_above_hull_meV_per_atom": 20, "magnetic_order": "ferromagnetic", "kind_of_order_is_decided_in_this_method": false}, "notes_on_the_results": {"notes": ["Of the 12.6 that the ions add to the mean permittivity, 2.90 comes from the vibration at 155 cm⁻¹ (kinetic energy 51% O, 36% V and 13% Mg), 1.13 from that at 216 cm⁻¹ (46% O, 42% V and 12% Mg) and 1.03 from that at 340 cm⁻¹ (56% O, 30% V and 15% Mg). The polar vibrations' mean frequency, weighted by what each adds and taken over inverse squares, is 237 cm⁻¹.", "The lowest optical vibration's kinetic energy is 60% O and 40% V, and the highest one's 81% O and 19% V.", "Where the gap without exact exchange is narrow or closed, as it is here, HSE06's electronic permittivity can be far off.", "The structure's symmetry forbids piezoelectricity.", "For comparison, the crystal was relaxed again and calculated wholly in PBEsol, with a U of 2.4 eV on V. Its volume there is 0.4% larger. That gives a mean electronic permittivity of 5.56 and a static one of 17.4, with the lowest vibration at 99 cm⁻¹. That relaxation, and any run in PBEsol with phonons or Berry phases, count in this record's times, but not in its values.", "The remaining notes are on the crystal's structure and ground state.", "Learned potentials relaxed some other structures of this formula and put them higher, and DFT didn't calculate them, so one may still be lower.", "The magnetic order is undecided, since the lowest states are too close to rank with confidence.", "The gap depends on the order: in r²SCAN+U and on the same k-points, another state, with opposed spins and no net moment, has a gap that is 0.22 eV wider."]}, "run_times": {"this_property": ["r²SCAN+U finite-difference Γ-point phonons with their ground state (15 atoms, 140 k-points, spin-polarised): 27 min on 16 vCPUs (AMD EPYC).", "r²SCAN+U single point with Berry-phase polarisation, 46 runs (15 atoms, 280 k-points, spin-polarised): 1.7 to 2.7 min each on 16 vCPUs (AMD EPYC), summing to 98 min.", "HSE06 single point (15 atoms, 60 k-points, spin-polarised): 4.8 min on 16 vCPUs (AMD EPYC).", "HSE06 DFPT permittivity and Born charges with their ground state (15 atoms, 60 k-points, 144-point k-mesh for the field's response in a reduced basis, 18-point k-mesh for the exact exchange in that response, spin-polarised): 67 min on 32 vCPUs (AMD EPYC).", "PBEsol+U single point, 5 runs (15 atoms, spin-polarised): from 7 s (40 k-points, light settings) to 81 s (60 k-points) on 4 vCPUs, summing to 2.3 min.", "PBEsol+U search for the lowest filling of the orbitals, 2 runs (15 atoms, 18 k-points, spin-polarised, light settings): 5 to 28 s each on 4 vCPUs.", "PBEsol+U relaxation (15 atoms, 60 k-points, spin-polarised, 7 steps): 14 s on 16 vCPUs (AMD EPYC).", "PBEsol+U single point with band energies, 2 runs (15 atoms, 216 k-points, spin-polarised): 12 s (bands at 59 k-points) and 30 s (bands at 203 k-points) on 16 vCPUs (AMD EPYC).", "PBEsol+U single point with band energies (15 atoms, 216 k-points, bands at 30 k-points, spin-polarised): 51 s on 4 vCPUs (Intel Xeon 6975P-C).", "PBEsol+U DFPT Γ-point phonons, permittivity and Born charges with their ground state (15 atoms, 140 k-points, 192-point k-mesh for the field's response in a reduced basis, spin-polarised): 29 min on 16 vCPUs (AMD EPYC).", "Together these used 79 vCPU-hours."]}}